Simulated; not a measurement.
{"formula": "Ag5(PO4)Se", "space_group": "P4/nmm", "property": "point defect", "of": {"defect": "F on Se's site"}, "method": {"name": "DD-RSH-CAM supercell at one k-point, with the atoms held where r²SCAN left them after a search in PBEsol, and corrected for its size", "program": "VASP 6.6.1, with our DFT code for the band gap and the permittivities, and pydefect 0.10.1 for the correction", "known_error": "Seventeen donors' levels were 0.19 eV from measured ones on average, but the six deeper than 0.1 eV were 0.4 off and the worst 1.7."}, "notes": ["Charges from +1 to −1 were calculated, in a supercell of 66 atoms whose images lie 9.7 Å apart. There, at one mean-value k-point, away from Γ, VASP relaxed twelve defect structures with PBEsol, and then, with r²SCAN, the best at each charge that the defect held. A relaxation stops, often at its first step in the second functional, once it is predicted to gain under 4 meV more in the first or 8 meV in the second, and that gain is counted. One that runs out of steps may have up to 50 meV left. The size correction (after Kumagai and Oba) uses a static permittivity of 10.4 to 15.1 by axis.", "Only the nearest neighbours are listed, so longer bonds may be left out.", "In our tests on nine oxides of Zn, Cd or main-group metals, DD-RSH-CAM's gap was always wider than the measured one, by 0.7 eV on average. So this gap may be too wide, and levels may lie nearer one edge or both than is given.", "The remaining notes are on the crystal's structure and ground state.", "r²SCAN puts Cu's and Ag's filled d levels too high, so such a compound's gap is typically 0.8 to 1.5 eV too narrow, and can close."], "structure": {"origin_choice": 2, "cell": {"a": 6.872, "c": 7.29}, "sites": [["Ag", "2c", 0.25, 0.25, 0.0308], ["Ag", "8j", 0.032, 0.032, 0.3053], ["P", "2a", 0.75, 0.25, 0], ["O", "8i", 0.25, 0.5656, 0.8775], ["Se", "2c", 0.25, 0.25, 0.5082]], "relaxed_in": "r²SCAN", "starting_structure": "a calculated one from the Materials Project"}, "values": {"host_band_gap_eV": 1.86, "stable_charges": [1, 0, -1], "transition_levels": [{"charges": "+1/0", "above_valence_band_eV": 0.77, "below_conduction_band_eV": 1.08}, {"charges": "0/-1", "above_valence_band_eV": 1.03, "below_conduction_band_eV": 0.82}]}, "ground_state": {"method": "r²SCAN", "program": "our DFT code", "energy_above_hull_meV_per_atom": 0, "magnetic_order": "none"}, "notes_on_the_results": {"notes": ["VASP then ran DD-RSH-CAM on three of the defect's structures and on the perfect cell, with the atoms held. Those are the states that were stable in r²SCAN or might become so, and the hybrid hasn't tested any other charge. The valence-band top is the perfect cell's highest level, moved by r²SCAN's step from its k-point to the true top, and the gap of 1.9 eV is DD-RSH-CAM's by our DFT code. DD-RSH-CAM's share of exact exchange falls from 100% at short range to 16% at long range, which is the inverse of the crystal's electronic permittivity, and is half way between at 0.4 Å.", "As the Fermi level rises through the gap, the defect's charge goes from +1 to 0, then −1. (+1/0) lies 0.77 eV above the valence-band top and 1.08 eV below the conduction-band bottom. (0/−1) lies 1.03 eV above the valence-band top and 0.82 eV below the conduction-band bottom.", "Counting from the valence-band top, the study from r²SCAN's energies, in HSE06's gap of 1.4 eV, has (+1/0) at 0.48 eV; (0/−1) at 0.67 eV. That puts (+1/0) 0.87 eV and (0/−1) 0.68 eV below HSE06's conduction-band bottom.", "At a charge of +1, it has 4 Ag at 2.15 to 2.67 Å, where Se had 8 Ag at 2.58 to 3.06 Å (of which 4 Ag are now 3.31 to 3.89 Å away), and lies 1.1 Å off the site. At a charge of 0, with one unpaired electron and 67% of the atoms' spin on five Ag and one F, it has 4 Ag at 2.17 to 2.47 Å, where Se had 8 Ag at 2.58 to 3.06 Å (of which 4 Ag are now 3.57 to 4.09 Å away), and lies 1.4 Å off the site. At a charge of −1, it has 4 Ag at 2.38 to 2.98 Å and 2 O at 2.81 Å, where Se had 8 Ag at 2.58 to 3.06 Å (of which 4 Ag are now 2.97 to 3.18 Å away), and lies 0.9 Å off the site."]}, "run_times": {"this_property": ["Our DFT code, r²SCAN DFPT permittivity and Born charges with their ground state (22 atoms, 5×5×5 k-mesh, 8×8×8 k-mesh for the density and further k-points of its own for the field's response): 5.5 min on 16 vCPUs (Intel Xeon).", "Our DFT code, RPA@r²SCAN dielectric matrix at one q-point with its ground state (22 atoms, 2 k-points, 1,436 empty bands, 150 eV screening cutoff): 49 s on 16 vCPUs (Intel Xeon).", "Our DFT code, DD-RSH-CAM single point (22 atoms, 54 k-points): 3.3 min on 16 vCPUs (AMD EPYC).", "Our DFT code, DD-RSH-CAM's screened stand-in single point with band energies (22 atoms, 54 k-points, bands at 1 k-point): 3.7 min on 16 vCPUs (Intel Xeon).", "Our DFT code, r²SCAN single point (22 atoms, 36 k-points): 24 s on 4 vCPUs (Intel Xeon).", "Our DFT code, HSE06 single point with band energies (22 atoms, 54 k-points, bands at 1 k-point): 3.4 min on 16 vCPUs (Intel Xeon).", "Our DFT code, r²SCAN single point with band energies (22 atoms, 54 k-points, bands at 4 k-points): 37 s on 4 vCPUs (Intel Xeon).", "Our DFT code, r²SCAN DFPT Γ-point phonons, permittivity and Born charges with their ground state (22 atoms, 5×5×5 k-mesh, 8×8×8 k-mesh for the density and further k-points of its own for the field's response): 18 s on one H100 GPU.", "pydefect, finite-size charge corrections, 12 runs: 2 s each on 4 vCPUs, summing to 24 s.", "Its runs, timed or not, include those on the perfect crystal, and the semilocal search for the defect's structures."]}}